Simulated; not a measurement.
{"material": "amorphous Al₂O₃", "defect": "Bi in place of Al", "method": "These results are calculated by density functional theory, in the hybrid HSE06 unless a key names another functional. The film is modelled by 6 periodic cells, with no surface, which were chosen from 8 for a low energy and a wide gap. First the learned potential PET-MAD-S 1.6 quenched them from the melt at about 60 K/ps, with springs to keep hot anions from pairing. r²SCAN then aged each by keeping whichever of over 100 local disturbances lowered it, and r²SCAN+rVV10 relaxed it to zero stress. Plain r²SCAN then relaxed its atoms once more. Each site is a random Al atom of a cell. The film only relaxes about the defect, and isn't melted or annealed with it, so an impurity that was there during growth may be bonded otherwise. Our plane-wave PAW DFT code relaxed each charge at fixed volume and spin, first in r²SCAN (500 eV) from distorted starts and from the neighbouring charges' structures, and then in HSE06 (450 eV) from the best of those, at the k-point (¼, ¼, ¼), with Γ too for the band edges. Spin–orbit coupling and zero-point motion are left out. Charged cells have Kumagai and Oba's correction, and vertical levels that of Gake et al., both in our own code, with the film's dielectric constants from perturbation theory in r²SCAN, at Γ in one to three of its cells.", "known_error": "In our tests, mostly on vacancies, H and main-group guests in oxides and nitrides, a site's thermodynamic level in HSE06 moved by 0.05 eV in VASP at the same structures (root mean square), by 0.2 in a cell four times as large, and by 0.2 with 60% more starts, which moved a mean of six sites by 0.1. Most hardly moved, and a few by 1 eV or more. Those starts moved HSE06's vertical levels by 0.4 eV, and formation energies in both HSE06 and r²SCAN by 0.2, apart from two sites in Si₃N₄. Where we compared them, HSE06's gaps of such cells lay from about 1.5 eV under measured ones (SiO₂ and AlN) to about 1 over (Nb₂O₅), so whether a level near an edge is in a real film's gap isn't settled.", "check_against_measurements": "In HSE06, eleven vertical levels in amorphous oxides were 0.9 eV from measured absorption, photoemission and detrapping energies (root mean square), which misses our bar of 0.6, though an absorption also has the attraction that these leave out. The error in a change was 1.2 eV, against 2.1 for predicting none. HSE06's thermodynamic levels in two silicate glasses failed against redox potentials in melts: under 80% of pairs were in order, and changes were worse than predicting none. A melt compensates each charge and these cells don't, and the errors follow the defect's charge, by about 1 eV for each unit.", "definitions": "A level is the Fermi level at which two relaxed charges are equal in energy, whatever barrier lies between them. A vertical level keeps the atoms of its first charge, and has no attraction between electron and hole. Each method's edges are its own highest filled and lowest empty levels of the same cell with nothing added. They can be tail states, and they and the film's own traps can lie on the miscoordinated atoms that a fast quench leaves. U is the level at which a charge gains an electron less that at which it loses one. It is given only at sites where every carrier is on or beside the defect, and the spin on the Bi changes in both steps with no bond between anions made or broken, so its mean needn't be the difference of the mean levels. A carrier counts as spread if under about half of it lies in a sphere of 15 atoms' volume. So small a cell can't hold a shallow, hydrogen-like state. A state with no unpaired electron is spin-restricted. Each method has its own state of each charge, which is the lowest that it found, except that one with a spread carrier has to be 0.7 eV lower to count, and one with a carrier trapped elsewhere 0.5 eV. Charges that weren't tried can be lower, as the film itself can trap further carriers. A bond is any contact within 0.45 Å of the covalent radii's sum that no third atom bridges at over 80°. Formation energies have the Fermi level at the method's own valence edge, and exchange atoms with rhombohedral Bi and fcc Al. They leave out what the glass itself gained, where undoing the defect shows a gain. If the Bi held all the change, its formal valence would be the charge plus 3. An atom's spin or share is that in its Voronoi cell.", "charges_tried": ["+2", "+1", "0", "−1"], "site": "1 of 6", "place_angstrom": [4.64, 2.1, 4.0], "bonds_of_the_Al_that_was_there_in_r2scan": "O at 1.82, O at 1.83, O at 1.84, O at 1.84, O at 1.96 Å", "the_host_cells_atoms_by_number_of_bonds_in_r2scan": {"Al": {"4": 16, "5": 25, "6": 3}, "O": {"3": 57, "4": 9}}, "structure_before_relaxing_made_from_the_r2scan_host": {"lattice_angstrom": [[10.449, 0.259, -0.019], [0.262, 10.756, 0.165], [-0.018, 0.166, 10.526]], "positions_angstrom": {"Al1": [6.58, 10.98, 6.12], "Al2": [1.52, 3.31, 2.31], "Al3": [10.37, 10.93, 10.51], "Al4": [8.77, 9.14, 6.63], "Al5": [0.96, 8.06, 4.69], "Al6": [7.98, 6.15, 5.68], "Al7": [7.41, 5.79, 0.95], "Al8": [1.61, 1.05, 4.25], "Al9": [8.69, 9.91, 3.99], "Al10": [6.87, 8.11, 9.58], "Al11": [3.22, 6.97, 6.41], "Al12": [0.59, 3.12, 9.96], "Al13": [7.49, 10.69, 8.89], "Al14": [1.97, 8.17, 0.34], "Al15": [7.81, 3.78, 6.49], "Al16": [9.69, 1.61, 2.25], "Al17": [3.84, 7.44, 8.91], "Al18": [6.01, 8.2, 6.85], "Al19": [8.77, 5.45, 8.91], "Al20": [2.36, 0.94, 8.54], "Al21": [9.95, 7.95, 9.27], "Al22": [9.3, 7.01, 3.03], "Al23": [0.28, 5.63, 0.72], "Al24": [6.92, 1.86, 1.5], "Al25": [3.53, 3.02, 10.41], "Al26": [8.29, 2.46, 8.82], "Al27": [2.07, 0.73, 1.0], "Al28": [0.48, 2.52, 6.94], "Al29": [1.43, 8.69, 7.69], "Al30": [2.34, 6.33, 3.1], "Al31": [4.79, 7.46, 1.51], "Al32": [3.37, 9.71, 3.6], "Al33": [5.03, 2.28, 7.23], "Al34": [3.55, 10.23, 6.75], "Al35": [7.92, 4.07, 3.42], "Al36": [2.69, 4.0, 5.0], "Al37": [4.94, 5.2, 5.42], "Al38": [5.03, 4.35, 2.28], "Al39": [3.0, 4.25, 7.91], "Al40": [9.11, 1.53, 5.36], "Al41": [6.05, 3.78, 9.64], "Al42": [5.94, 10.16, 3.1], "Al43": [8.3, 9.64, 1.15], "O44": [1.94, 4.58, 3.37], "O45": [7.37, 9.26, 7.85], "O46": [2.87, 2.28, 4.47], "O47": [5.61, 1.81, 5.51], "O48": [8.24, 3.07, 4.85], "O49": [7.26, 5.09, 9.97], "O50": [0.45, 1.38, 5.6], "O51": [5.01, 6.96, 5.99], "O52": [10.07, 8.86, 7.75], "O53": [2.48, 8.13, 3.67], "O54": [6.75, 4.95, 2.36], "O55": [8.8, 0.74, 9.12], "O56": [8.7, 5.3, 7.07], "O57": [3.09, 5.77, 5.11], "O58": [8.58, 5.74, 4.06], "O59": [0.42, 1.44, 0.49], "O60": [3.13, 1.2, 10.1], "O61": [4.38, 0.35, 3.52], "O62": [6.9, 3.4, 7.97], "O63": [2.2, 10.81, 2.81], "O64": [1.96, 10.34, 7.85], "O65": [0.55, 2.14, 3.14], "O66": [9.4, 3.76, 9.33], "O67": [7.03, 10.84, 1.94], "O68": [7.63, 7.79, 6.01], "O69": [8.44, 10.92, 6.26], "O70": [6.68, 4.94, 5.61], "O71": [0.93, 1.95, 8.52], "O72": [2.21, 3.86, 9.5], "O73": [0.57, 3.97, 1.0], "O74": [9.1, 6.2, 1.45], "O75": [1.55, 7.63, 6.25], "O76": [3.39, 8.48, 7.52], "O77": [3.28, 6.01, 8.01], "O78": [5.64, 2.51, 2.51], "O79": [9.16, 0.23, 1.28], "O80": [1.66, 3.81, 6.61], "O81": [7.11, 9.7, 10.31], "O82": [8.29, 7.22, 9.16], "O83": [4.59, 4.06, 4.02], "O84": [6.38, 7.2, 0.72], "O85": [4.09, 6.06, 2.31], "O86": [1.51, 6.75, 1.33], "O87": [4.86, 3.98, 0.5], "O88": [5.26, 9.76, 6.36], "O89": [4.51, 3.19, 8.81], "O90": [9.11, 2.58, 7.05], "O91": [0.46, 6.75, 3.66], "O92": [5.56, 7.6, 8.55], "O93": [9.7, 9.16, 10.57], "O94": [8.35, 2.8, 2.16], "O95": [4.81, 8.87, 2.59], "O96": [3.57, 1.15, 7.28], "O97": [8.56, 8.64, 2.68], "O98": [4.19, 3.9, 6.51], "O99": [6.98, 2.36, 10.28], "O100": [3.71, 7.99, 10.61], "O101": [1.62, 10.07, 10.91], "O102": [6.21, 0.95, 7.76], "O103": [2.65, 10.26, 5.2], "O104": [9.19, 0.72, 3.74], "O105": [2.79, 2.45, 1.48], "O106": [7.01, 10.05, 4.48], "O107": [9.82, 9.03, 5.05], "O108": [10.35, 6.18, 9.54], "O109": [1.44, 7.9, 9.27], "Bi110": [4.64, 2.1, 4.0]}}, "gap_in_hse06_ev": 5.67, "gap_in_r2scan_ev": 4.57, "levels": [{"charges": "+2/+1", "above_valence_edge_in_hse06_ev": 1.91, "below_conduction_edge_in_hse06_ev": 3.76, "above_valence_edge_in_r2scan_ev": 1.02}, {"charges": "+1/0", "above_valence_edge_in_hse06_ev": 1.98, "below_conduction_edge_in_hse06_ev": 3.69, "above_valence_edge_in_r2scan_ev": 1.18}, {"charges": "0/−1", "above_valence_edge_in_hse06_ev": 5.42, "below_conduction_edge_in_hse06_ev": 0.25, "above_valence_edge_in_r2scan_ev": 4.55}], "vertical_levels": [{"from_charge": "+2", "to_charge": "+1", "above_valence_edge_in_hse06_ev": 3.34, "below_conduction_edge_in_hse06_ev": 2.33}, {"from_charge": "+1", "to_charge": "+2", "above_valence_edge_in_hse06_ev": 0.54, "below_conduction_edge_in_hse06_ev": 5.13}, {"from_charge": "+1", "to_charge": "0", "above_valence_edge_in_hse06_ev": 3.52, "below_conduction_edge_in_hse06_ev": 2.15}, {"from_charge": "0", "to_charge": "+1", "above_valence_edge_in_hse06_ev": 0.01, "below_conduction_edge_in_hse06_ev": 5.67}, {"from_charge": "−1", "to_charge": "0", "above_valence_edge_in_hse06_ev": 3.72, "below_conduction_edge_in_hse06_ev": 1.95}], "u_by_charge_in_hse06_ev": {"+1": 0.07, "0": 3.44}, "states_in_hse06": [{"charge": "+2", "unpaired_electrons": 0, "lowest_of_the_charges_tried_at_fermi_levels": "below 1.91 eV", "formation_energy_in_r2scan_ev": 4.76, "correction_included_in_hse06_ev": 1.33, "bonds_of_the_added_Bi": "O at 1.99, O at 2.00, O at 2.00, O at 2.02, O at 2.05 Å", "unpaired_electrons_tried_in_either_method": [0], "starts": {"HSE06": 1, "r²SCAN": 13}, "largest_force_ev_per_angstrom": 0.011, "relaxed_positions_of_atoms_that_moved_over_0.15_angstrom": {"Al1": [6.68, 10.81, 6.3], "Al24": [7.14, 1.72, 1.41], "Al36": [2.47, 4.06, 5.1], "Al38": [5.06, 4.51, 2.18], "Al42": [5.99, 9.98, 3.1], "O45": [7.35, 9.39, 7.67], "O47": [5.78, 1.74, 5.64], "O61": [4.38, 0.22, 3.42], "O78": [5.8, 2.52, 2.37], "O79": [8.98, 0.4, 1.16], "O83": [4.68, 4.15, 3.93]}}, {"charge": "+1", "unpaired_electrons": 1, "carriers": "on or beside the defect", "lowest_of_the_charges_tried_at_fermi_levels": "above 1.91 eV and below 1.98 eV", "formation_energy_in_r2scan_ev": 5.78, "correction_included_in_hse06_ev": 0.45, "bonds_of_the_added_Bi": "O at 2.10, O at 2.11, O at 2.11, O at 2.12, O at 2.15 Å", "atoms_with_most_spin": [{"atom": "Bi110", "spin": 0.22}, {"atom": "O47", "spin": 0.22, "from_the_added_atom_angstrom": 2.1, "bonds": "Al at 1.83, Al at 1.87, Bi at 2.12 Å"}, {"atom": "O61", "spin": 0.13, "from_the_added_atom_angstrom": 2.1, "bonds": "Al at 1.73, Al at 1.83, Bi at 2.10 Å"}, {"atom": "O78", "spin": 0.12, "from_the_added_atom_angstrom": 2.1, "bonds": "Al at 1.77, Al at 1.98, Bi at 2.11 Å"}], "unpaired_electrons_tried_in_either_method": [1], "starts": {"HSE06": 1, "r²SCAN": 13}, "largest_force_ev_per_angstrom": 0.035, "relaxed_positions_of_atoms_that_moved_over_0.15_angstrom": {"Al1": [6.71, 10.84, 6.4], "Al33": [5.13, 2.26, 7.43], "Al36": [2.47, 4.07, 5.08], "Al42": [5.99, 10.0, 3.08], "O45": [7.37, 9.37, 7.7], "O46": [2.7, 2.37, 4.54], "O47": [5.98, 1.8, 5.83], "O61": [4.35, 0.19, 3.32], "O78": [5.7, 2.58, 2.31], "O83": [4.67, 4.23, 3.94], "O102": [6.25, 0.9, 7.99], "Bi110": [4.75, 2.08, 4.13]}}, {"charge": "0", "unpaired_electrons": 0, "carriers": "on or beside the defect", "lowest_of_the_charges_tried_at_fermi_levels": "above 1.98 eV and below 5.42 eV", "formation_energy_in_r2scan_ev": 6.95, "bonds_of_the_added_Bi": "O at 2.11, O at 2.15, O at 2.18, O at 2.23, Al at 3.11 Å", "other_minima": [{"uncorrected_energy_over_this_in_hse06_ev": 0.07, "unpaired_electrons": 0}], "unpaired_electrons_tried_in_either_method": [0, 2], "starts": {"HSE06": 2, "r²SCAN": 22}, "largest_force_ev_per_angstrom": 0.017, "relaxed_positions_of_atoms_that_moved_over_0.15_angstrom": {"Al5": [0.8, 7.97, 4.68], "Al8": [1.47, 1.18, 4.38], "Al9": [8.47, 9.99, 4.1], "Al16": [9.92, 1.57, 2.29], "Al24": [7.35, 1.7, 1.45], "Al27": [2.29, 0.62, 1.21], "Al28": [0.36, 2.48, 7.06], "Al30": [2.24, 6.38, 2.94], "Al32": [2.94, 9.76, 3.55], "Al33": [5.13, 2.33, 7.43], "Al35": [7.73, 3.78, 3.23], "Al36": [2.3, 4.1, 5.1], "Al38": [5.08, 4.59, 2.26], "Al42": [5.75, 10.01, 2.84], "O46": [2.66, 2.44, 4.68], "O47": [5.78, 1.9, 5.74], "O50": [0.34, 1.32, 5.72], "O57": [3.03, 5.68, 5.27], "O59": [0.53, 1.41, 0.62], "O61": [3.79, -0.18, 2.28], "O63": [1.64, 10.88, 3.01], "O65": [0.5, 2.34, 3.31], "O69": [8.38, 10.82, 6.1], "O78": [6.35, 2.64, 2.65], "O79": [9.01, 0.38, 1.22], "O80": [1.5, 3.84, 6.73], "O84": [6.35, 7.09, 0.51], "O87": [4.92, 3.87, 0.64], "O89": [4.59, 3.15, 8.98], "O94": [8.66, 2.84, 2.01], "O95": [5.31, 8.38, 2.73], "O98": [4.18, 3.87, 6.66], "O101": [1.67, 10.05, 11.07], "O103": [2.88, 10.49, 5.16], "O105": [2.84, 2.43, 1.64], "O106": [6.69, 10.33, 4.36]}}, {"charge": "−1", "unpaired_electrons": 1, "carriers": "on or beside the defect", "lowest_of_the_charges_tried_at_fermi_levels": "above 5.42 eV", "formation_energy_in_r2scan_ev": 11.5, "correction_included_in_hse06_ev": -0.03, "bonds_of_the_added_Bi": "O at 2.16, O at 2.17, O at 2.28, O at 2.44, Al at 2.86 Å", "atoms_with_most_spin": [{"atom": "Bi110", "spin": 0.36}, {"atom": "Al42", "spin": 0.18, "from_the_added_atom_angstrom": 2.9, "bonds": "O at 1.70, O at 1.76, O at 1.85, O at 2.00, Bi at 2.86 Å"}, {"atom": "O83", "spin": 0.1, "from_the_added_atom_angstrom": 2.4, "bonds": "Al at 1.75, Al at 1.77, Bi at 2.44 Å"}], "other_minima": [{"uncorrected_energy_over_this_in_hse06_ev": 0.27, "unpaired_electrons": 1}], "unpaired_electrons_tried_in_either_method": [1], "starts": {"HSE06": 2, "r²SCAN": 31}, "largest_force_ev_per_angstrom": 0.038, "relaxed_positions_of_atoms_that_moved_over_0.15_angstrom": {"Al5": [0.82, 7.92, 4.69], "Al8": [1.43, 1.16, 4.37], "Al16": [9.95, 1.52, 2.28], "Al24": [7.39, 1.61, 1.42], "Al27": [2.27, 0.57, 1.14], "Al32": [2.88, 9.74, 3.49], "Al35": [7.69, 3.66, 3.18], "Al36": [2.53, 4.05, 5.13], "Al38": [5.06, 4.61, 2.25], "Al42": [5.73, 10.03, 2.98], "O46": [2.65, 2.36, 4.71], "O47": [5.7, 1.84, 5.64], "O50": [0.33, 1.32, 5.72], "O53": [2.33, 8.11, 3.63], "O58": [8.46, 5.89, 4.1], "O61": [3.65, -0.32, 2.08], "O63": [1.56, 10.87, 2.97], "O65": [0.49, 2.34, 3.3], "O70": [6.61, 5.0, 5.83], "O78": [6.4, 2.51, 2.63], "O79": [8.98, 0.35, 1.2], "O80": [1.55, 3.85, 6.73], "O83": [4.81, 4.28, 3.95], "O84": [6.38, 7.12, 0.54], "O85": [4.0, 6.09, 2.14], "O87": [4.91, 3.82, 0.63], "O94": [8.69, 2.78, 1.98], "O95": [5.32, 8.39, 2.79], "O103": [2.81, 10.43, 5.12], "O106": [6.85, 10.15, 4.45], "Bi110": [4.65, 1.86, 3.74]}}]}